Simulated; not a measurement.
{"formula": "Zr2FeNiSb2", "space_group": "R3m", "property": "effective masses", "method": {"name": "r²SCAN without spin–orbit coupling or phonons, as the bare bands' conductivity masses, averaged over each edge's carriers at 300 K", "program": "The DFT code and BoltzTraP2 26.3.1", "known_error": "We have no test on the edges of a gap that may lie between d levels, whose masses depend strongly on the functional."}, "notes": ["A carrier's mass is the harmonic mean over directions.", "The distance to the next band is the least at one k-point, among the states within 0.1 eV of the edge.", "Coordinates of k are in the reciprocal axes of the conventional cell."], "caution": "The crystal's structure or ground state is in some doubt; see the notes after the results.", "values": {"electron_mass_mₑ": 1.2, "electron_masses_by_direction_mₑ": {"in the ab plane": 1.1, "along c": 1.4}, "electron_density_of_states_mass_mₑ": 3.5, "effective_density_of_conduction_states_at_300_K_per_cm3": 1.7e+20, "conduction_bottom_at": "near k = (0.3, 0, 1.4)", "distance_to_the_next_conduction_band_eV": 0.57, "hole_mass_mₑ": 1.2, "hole_masses_by_direction_mₑ": {"in the ab plane": 1.1, "along c": 1.6}, "hole_density_of_states_mass_mₑ": 2.5, "effective_density_of_valence_states_at_300_K_per_cm3": 1e+20, "valence_top_at": "zone-boundary point k = (0, 0.5, 1)", "distance_to_the_next_valence_band_eV": 0.41}, "structure": {"cell": {"a": 4.32, "c": 20.992}, "sites": [["Zr", "3a", 0, 0, 0], ["Zr", "3a", 0, 0, 0.4947], ["Fe", "3a", 0, 0, 0.1198], ["Ni", "3a", 0, 0, 0.6233], ["Sb", "3a", 0, 0, 0.2454], ["Sb", "3a", 0, 0, 0.7497]], "relaxed_in": "r²SCAN", "starting_structure": "a calculated one, made by putting other elements into a structure from the Materials Project or the Crystallography Open Database and relaxing it with the learned potential PET-OMat"}, "ground_state": {"method": "r²SCAN", "program": "dft", "energy_above_hull_meV_per_atom": 0, "magnetic_order": "none"}, "notes_on_the_results": {"notes": ["The remaining notes are on the crystal's structure and ground state.", "Without spin–orbit coupling, a narrow gap in r²SCAN of a compound of Sb, Te, Hg or Tl can be too wide as well as too narrow."]}, "run_times": {"this_property": ["r²SCAN single point with band energies, 6 runs (6 atoms, 108 k-points): from 6 s (bands at 1 k-point) to 25 s (bands at 320 k-points) on 4 vCPUs (AMD EPYC), summing to 1.8 min.", "BoltzTraP2, band interpolation and Boltzmann transport (6 atoms, 4 bands, 560 irreducible k-points): 8 s on 4 vCPUs (Intel Xeon).", "Together these used 7.7 vCPU-minutes."]}}